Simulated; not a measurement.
{"series": "Core levels after adsorption of MeOH on hydroxylated Al₂O₃", "what_changes": "its form and face", "about": "These values are gathered from the members' own records, and the series may have further members that aren't given here. A pair of members is compared in the methods that have both. The methods disagree on it if two put it in opposite orders, each by more than any stated margin, and it's otherwise too close to tell if one is within that margin. Signs are counted likewise. A percentage is null where the mean size is within the margin. Agreement between methods doesn't show that they're right.", "quantities": [{"quantity": "O 1s binding energy from the clean face's vacuum level, in eV", "methods_and_checks": ["Plane-wave PAW DFT in VASP 6.6.1, as the difference of total energies with and without a core hole, corrected on a surface for the hole's periodic images. Each functional takes the same structure, which r²SCAN+rVV10 in our DFT code relaxed, mostly from a learned potential's proposal. Each element's binding energies are tied to one measured line, so the functionals' agreement on their size shows little, and it's their changes between members that test them. The runs have a frozen core, and on our test molecules r²SCAN's 2p shifts of Al, Si, P and S were on average 6 to 7% larger than all-electron PySCF's, by up to 0.6 eV, and some metals' were off by as large a share or more. A small shift whose initial- and final-state parts nearly cancel can be off by a larger one. A member with unlike atoms of an element gives the sort that its note names. Unless the quantity names an element, that atom can be of another element from one member to the next, as the one that binds comes first. Outside metals each face has its own zero, its vacuum level, so a change of binding energy between faces includes that of their potentials, and spectra wouldn't show it as it stands. Members can differ in their site and coverage, and their own records have the known errors."], "members": [{"member": "hydroxylated α-Al₂O₃(0001), with 15.3 bridging OH per nm²", "note": "1s of O in MeOH (which has no bond to the surface), bonded to H and C", "r²SCAN": 536.86, "HSE06": 536.84, "PBEsol": 536.9}, {"member": "hydroxylated α-Al₂O₃(1-102), with 4.1 terminal OH and 4.1 bridging OH per nm²", "note": "1s of O in MeOH, bonded to H and C, and to Al of the surface", "r²SCAN": 538.53, "HSE06": 538.52, "PBEsol": 538.51}, {"member": "amorphous Al₂O₃ with 7.2 OH per nm²", "note": "1s of O in MeOH, bonded to H and C, and to Al of the surface", "r²SCAN": 539.91, "HSE06": 539.92, "PBEsol": 539.86}], "agreement": {"margin": 0.1, "all methods": {"on_each_member's_sign": {"agree": 3, "disagree": 0}, "on_each_pair's_order": {"agree": 3, "disagree": 0}}, "HSE06 against r²SCAN": {"on_each_member's_sign": {"agree": 3, "disagree": 0}, "on_each_pair's_order": {"agree": 3, "disagree": 0}, "mean_difference": -0.00667, "mean_absolute_difference_as_percent_of_the_mean_size": 0.0, "mean_absolute_difference_in_changes_between_members_as_percent_of_their_mean_size": 1.0}, "PBEsol against r²SCAN": {"on_each_member's_sign": {"agree": 3, "disagree": 0}, "on_each_pair's_order": {"agree": 3, "disagree": 0}, "mean_difference": -0.01, "mean_absolute_difference_as_percent_of_the_mean_size": 0.0, "mean_absolute_difference_in_changes_between_members_as_percent_of_their_mean_size": 3.0}}}, {"quantity": "shift from free MeOH's O bonded to H and C, in eV", "methods_and_checks": ["Plane-wave PAW DFT in VASP 6.6.1, as the difference of total energies with and without a core hole, corrected on a surface for the hole's periodic images. Each functional takes the same structure, which r²SCAN+rVV10 in our DFT code relaxed, mostly from a learned potential's proposal. Each element's binding energies are tied to one measured line, so the functionals' agreement on their size shows little, and it's their changes between members that test them. The runs have a frozen core, and on our test molecules r²SCAN's 2p shifts of Al, Si, P and S were on average 6 to 7% larger than all-electron PySCF's, by up to 0.6 eV, and some metals' were off by as large a share or more. A small shift whose initial- and final-state parts nearly cancel can be off by a larger one. A member with unlike atoms of an element gives the sort that its note names. Unless the quantity names an element, that atom can be of another element from one member to the next, as the one that binds comes first. Outside metals each face has its own zero, its vacuum level, so a change of binding energy between faces includes that of their potentials, and spectra wouldn't show it as it stands. Members can differ in their site and coverage, and their own records have the known errors."], "members": [{"member": "hydroxylated α-Al₂O₃(0001), with 15.3 bridging OH per nm²", "note": "1s of O in MeOH (which has no bond to the surface), bonded to H and C; counted from free MeOH's O bonded to H and C", "r²SCAN": -2.25, "HSE06": -2.26, "PBEsol": -2.28}, {"member": "hydroxylated α-Al₂O₃(1-102), with 4.1 terminal OH and 4.1 bridging OH per nm²", "note": "1s of O in MeOH, bonded to H and C, and to Al of the surface; counted from free MeOH's O bonded to H and C", "r²SCAN": -0.57, "HSE06": -0.58, "PBEsol": -0.67}, {"member": "amorphous Al₂O₃ with 7.2 OH per nm²", "note": "1s of O in MeOH, bonded to H and C, and to Al of the surface; counted from free MeOH's O bonded to H and C", "r²SCAN": 0.8, "HSE06": 0.82, "PBEsol": 0.68}], "agreement": {"margin": 0.1, "all methods": {"on_each_member's_sign": {"agree": 3, "disagree": 0}, "on_each_pair's_order": {"agree": 3, "disagree": 0}}, "HSE06 against r²SCAN": {"on_each_member's_sign": {"agree": 3, "disagree": 0}, "on_each_pair's_order": {"agree": 3, "disagree": 0}, "mean_difference": 0.0, "mean_absolute_difference_as_percent_of_the_mean_size": 1.1, "mean_absolute_difference_in_changes_between_members_as_percent_of_their_mean_size": 1.0}, "PBEsol against r²SCAN": {"on_each_member's_sign": {"agree": 3, "disagree": 0}, "on_each_pair's_order": {"agree": 3, "disagree": 0}, "mean_difference": -0.0833, "mean_absolute_difference_as_percent_of_the_mean_size": 6.9, "mean_absolute_difference_in_changes_between_members_as_percent_of_their_mean_size": 3.0}}}, {"quantity": "C 1s binding energy from the clean face's vacuum level, in eV", "methods_and_checks": ["Plane-wave PAW DFT in VASP 6.6.1, as the difference of total energies with and without a core hole, corrected on a surface for the hole's periodic images. Each functional takes the same structure, which r²SCAN+rVV10 in our DFT code relaxed, mostly from a learned potential's proposal. Each element's binding energies are tied to one measured line, so the functionals' agreement on their size shows little, and it's their changes between members that test them. The runs have a frozen core, and on our test molecules r²SCAN's 2p shifts of Al, Si, P and S were on average 6 to 7% larger than all-electron PySCF's, by up to 0.6 eV, and some metals' were off by as large a share or more. A small shift whose initial- and final-state parts nearly cancel can be off by a larger one. A member with unlike atoms of an element gives the sort that its note names. Unless the quantity names an element, that atom can be of another element from one member to the next, as the one that binds comes first. Outside metals each face has its own zero, its vacuum level, so a change of binding energy between faces includes that of their potentials, and spectra wouldn't show it as it stands. Members can differ in their site and coverage, and their own records have the known errors."], "members": [{"member": "hydroxylated α-Al₂O₃(0001), with 15.3 bridging OH per nm²", "note": "1s of C in MeOH (which has no bond to the surface), bonded to 3 H and O", "r²SCAN": 291.06, "HSE06": 291.08, "PBEsol": 290.99}, {"member": "hydroxylated α-Al₂O₃(1-102), with 4.1 terminal OH and 4.1 bridging OH per nm²", "note": "1s of C in MeOH, bonded to 3 H and O", "r²SCAN": 291.93, "HSE06": 291.98, "PBEsol": 291.8}, {"member": "amorphous Al₂O₃ with 7.2 OH per nm²", "note": "1s of C in MeOH, bonded to 3 H and O", "r²SCAN": 292.54, "HSE06": 292.61, "PBEsol": 292.38}], "agreement": {"margin": 0.1, "all methods": {"on_each_member's_sign": {"agree": 3, "disagree": 0}, "on_each_pair's_order": {"agree": 3, "disagree": 0}}, "HSE06 against r²SCAN": {"on_each_member's_sign": {"agree": 3, "disagree": 0}, "on_each_pair's_order": {"agree": 3, "disagree": 0}, "mean_difference": 0.0467, "mean_absolute_difference_as_percent_of_the_mean_size": 0.0, "mean_absolute_difference_in_changes_between_members_as_percent_of_their_mean_size": 3.4}, "PBEsol against r²SCAN": {"on_each_member's_sign": {"agree": 3, "disagree": 0}, "on_each_pair's_order": {"agree": 3, "disagree": 0}, "mean_difference": -0.12, "mean_absolute_difference_as_percent_of_the_mean_size": 0.0, "mean_absolute_difference_in_changes_between_members_as_percent_of_their_mean_size": 6.1}}}, {"quantity": "shift from free MeOH's C bonded to 3 H and O, in eV", "methods_and_checks": ["Plane-wave PAW DFT in VASP 6.6.1, as the difference of total energies with and without a core hole, corrected on a surface for the hole's periodic images. Each functional takes the same structure, which r²SCAN+rVV10 in our DFT code relaxed, mostly from a learned potential's proposal. Each element's binding energies are tied to one measured line, so the functionals' agreement on their size shows little, and it's their changes between members that test them. The runs have a frozen core, and on our test molecules r²SCAN's 2p shifts of Al, Si, P and S were on average 6 to 7% larger than all-electron PySCF's, by up to 0.6 eV, and some metals' were off by as large a share or more. A small shift whose initial- and final-state parts nearly cancel can be off by a larger one. A member with unlike atoms of an element gives the sort that its note names. Unless the quantity names an element, that atom can be of another element from one member to the next, as the one that binds comes first. Outside metals each face has its own zero, its vacuum level, so a change of binding energy between faces includes that of their potentials, and spectra wouldn't show it as it stands. Members can differ in their site and coverage, and their own records have the known errors."], "members": [{"member": "hydroxylated α-Al₂O₃(0001), with 15.3 bridging OH per nm²", "note": "1s of C in MeOH (which has no bond to the surface), bonded to 3 H and O; counted from free MeOH's C bonded to 3 H and O", "r²SCAN": -1.44, "HSE06": -1.44, "PBEsol": -1.49}, {"member": "hydroxylated α-Al₂O₃(1-102), with 4.1 terminal OH and 4.1 bridging OH per nm²", "note": "1s of C in MeOH, bonded to 3 H and O; counted from free MeOH's C bonded to 3 H and O", "r²SCAN": -0.57, "HSE06": -0.54, "PBEsol": -0.68}, {"member": "amorphous Al₂O₃ with 7.2 OH per nm²", "note": "1s of C in MeOH, bonded to 3 H and O; counted from free MeOH's C bonded to 3 H and O", "r²SCAN": 0.03, "HSE06": 0.09, "PBEsol": -0.1}], "agreement": {"margin": 0.1, "all methods": {"on_each_member's_sign": {"agree": 2, "disagree": 0, "too_close_to_tell": 1}, "on_each_pair's_order": {"agree": 3, "disagree": 0}}, "HSE06 against r²SCAN": {"on_each_member's_sign": {"agree": 2, "disagree": 0, "too_close_to_tell": 1}, "on_each_pair's_order": {"agree": 3, "disagree": 0}, "mean_difference": 0.03, "mean_absolute_difference_as_percent_of_the_mean_size": 4.4, "mean_absolute_difference_in_changes_between_members_as_percent_of_their_mean_size": 4.1}, "PBEsol against r²SCAN": {"on_each_member's_sign": {"agree": 2, "disagree": 0, "too_close_to_tell": 1}, "on_each_pair's_order": {"agree": 3, "disagree": 0}, "mean_difference": -0.0967, "mean_absolute_difference_as_percent_of_the_mean_size": 14.2, "mean_absolute_difference_in_changes_between_members_as_percent_of_their_mean_size": 5.4}}}, {"quantity": "shift from the substrate's own line, of a surface atom that the species has changed, in eV", "methods_and_checks": ["Plane-wave PAW DFT in VASP 6.6.1, as the difference of total energies with and without a core hole, corrected on a surface for the hole's periodic images. Each functional takes the same structure, which r²SCAN+rVV10 in our DFT code relaxed, mostly from a learned potential's proposal. Each element's binding energies are tied to one measured line, so the functionals' agreement on their size shows little, and it's their changes between members that test them. The runs have a frozen core, and on our test molecules r²SCAN's 2p shifts of Al, Si, P and S were on average 6 to 7% larger than all-electron PySCF's, by up to 0.6 eV, and some metals' were off by as large a share or more. A small shift whose initial- and final-state parts nearly cancel can be off by a larger one. A member with unlike atoms of an element gives the sort that its note names. Unless the quantity names an element, that atom can be of another element from one member to the next, as the one that binds comes first. Outside metals each face has its own zero, its vacuum level, so a change of binding energy between faces includes that of their potentials, and spectra wouldn't show it as it stands. Members can differ in their site and coverage, and their own records have the known errors."], "members": [{"member": "hydroxylated α-Al₂O₃(1-102), with 4.1 terminal OH and 4.1 bridging OH per nm²", "note": "2p3/2 of surface Al bonded to 5 O, and to O of the species", "r²SCAN": 0.24, "HSE06": 0.26, "PBEsol": 0.24}, {"member": "amorphous Al₂O₃ with 7.2 OH per nm²", "note": "2p3/2 of surface Al bonded to 5 O, and to O of the species", "r²SCAN": 0.76, "HSE06": 0.77, "PBEsol": 0.72}], "agreement": {"margin": 0.1, "all methods": {"on_each_member's_sign": {"agree": 2, "disagree": 0}, "on_each_pair's_order": {"agree": 1, "disagree": 0}}, "HSE06 against r²SCAN": {"on_each_member's_sign": {"agree": 2, "disagree": 0}, "on_each_pair's_order": {"agree": 1, "disagree": 0}, "mean_difference": 0.015, "mean_absolute_difference_as_percent_of_the_mean_size": 3.0, "mean_absolute_difference_in_changes_between_members_as_percent_of_their_mean_size": 1.9}, "PBEsol against r²SCAN": {"on_each_member's_sign": {"agree": 2, "disagree": 0}, "on_each_pair's_order": {"agree": 1, "disagree": 0}, "mean_difference": -0.02, "mean_absolute_difference_as_percent_of_the_mean_size": 4.0, "mean_absolute_difference_in_changes_between_members_as_percent_of_their_mean_size": 7.7}}}]}